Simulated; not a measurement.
{"formula": "KNb3O8", "space_group": "Pmmn", "property": "relaxed structure and formation energy", "method": {"name": "r²SCAN", "program": "dft", "known_error": "On oxides and halides in our tests, it missed measured formation enthalpies by 0.07 eV per atom and volumes by 1% on average. Its competing phases and elements may have used any of our builds. Put on one zero, their energies agreed within 0.13 meV per atom in nine of ten, but about one magnetic run in fifty ended in another state."}, "notes": ["A learned potential took the relaxation's first steps, and DFT finished it. No distortion of lower symmetry was looked for, except any that an order of spins or orbitals brings, so the crystal may be unstable against one.", "The hull is built from a list of measured and predicted phases of these elements, in the same method. Most of those were relaxed by a learned potential and then loosely by DFT, which in a few left the potential's cell as it was.", "In our tests the cohesive energies of 22 transition metals missed by 0.4 eV per atom on average, and a compound carries its elements' errors in proportion.", "A label such as Nb1 counts that element's sites, in the structure's order.", "The formation energy is relative to bcc K, bcc Nb and O₂ molecules.", "In a wide-gap oxide of Ti, V, Nb, Ta, Mo or W, the gap in r²SCAN is typically 0 to 15% below the measured edge of absorption, by our tests."], "values": {"formation_energy_eV_per_atom": -2.851, "energy_above_hull_meV_per_atom": 4, "cohesive_energy_eV_per_atom": 6.42, "band_gap_eV": 3.1, "gap_is_direct": false, "least_direct_gap_eV": 3.32, "density_g_per_cm3": 3.96, "volume_Å3_per_atom": 15.59, "magnetic_order": "none", "dimensions_of_bonding": 3, "is_polar": false, "nearest_neighbours_Å": {"Nb–O": 1.75, "K–O": 2.66}, "neighbours": {"K": "5 O (1 at 2.66 and 4 at 2.72 Å) [KO₅ square pyramid; 2 more O at 3.57 Å]", "Nb1": "6 O (2 at 1.81, 2 at 1.98 and 2 at 2.29 Å) [NbO₆ octahedron, uneven bonds, angles 76 to 101°]", "Nb2": "6 O (5 at 1.75 to 2.06 and 1 at 2.47 Å) [NbO₆ octahedron, uneven bonds, angles 72 to 108°]", "O1": "4 Nb (2 at 1.98 and 2 at 2.47 Å, the nearest two 147° apart)", "O2": "2 Nb at 1.95 Å (123° apart) and 1 K at 2.66 Å", "O3": "1 Nb at 1.75 Å and 2 K at 2.72 Å", "O4": "3 Nb (2 at 2.00 and 1 at 2.29 Å, the nearest two 143° apart)", "O5": "2 Nb at 1.81 and 2.06 Å (172° apart)"}, "shortest_distances_of_other_pairs_Å": {"Nb–Nb": 3.42, "K–K": 3.8, "K–Nb": 3.97}, "lowest_mixture_of_other_formulas": [{"formula": "KNb5O13", "space_group": "Pbcm", "share_of_atoms": 0.792, "formation_energy_eV_per_atom": -2.877, "structure_is_from": "the Materials Project"}, {"formula": "KNbO3", "space_group": "R3m", "share_of_atoms": 0.208, "formation_energy_eV_per_atom": -2.777, "structure_is_from": "the Materials Project"}], "energy_above_that_mixture_meV_per_atom": 4}, "measured": ["Measured on KNb3O8 (Cmcm): band gap 3.7 eV (powder).", "Measured on KNb3O8 (Cmcm): optical gap 3.7 eV (at an unstated temperature, on a powder).", "Measured on KNb3O8 (Cmcm): optical gap 3.06 eV (solid-state synthesis, photocatalyst powder).", "Measured on KNb3O8 (Cmcm): volume 14.91 Å³/atom (diffraction)."], "structure": {"origin_choice": 2, "cell": {"a": 3.801, "b": 9.018, "c": 10.912}, "sites": [["K", "2a", 0.25, 0.25, 0.0589], ["Nb", "2b", 0.25, 0.75, 0.4859], ["Nb", "4e", 0.25, 0.0602, 0.7302], ["O", "2a", 0.25, 0.25, 0.5665], ["O", "2a", 0.25, 0.25, 0.8155], ["O", "4e", 0.25, 0.5599, 0.8559], ["O", "4e", 0.25, 0.5925, 0.3208], ["O", "4e", 0.25, 0.5949, 0.5914]], "relaxed_in": "r²SCAN", "before_relaxation": {"source": "a guess, made by putting other elements into another crystal's structure, and relaxing or resizing it with learned potentials", "space_group": "Pmmn", "origin_choice": 2, "cell": {"a": 3.779, "b": 9.106, "c": 10.851}, "sites": [["K", "2a", 0.25, 0.25, 0.0604], ["Nb", "2b", 0.25, 0.75, 0.4884], ["Nb", "4e", 0.25, 0.0618, 0.7307], ["O", "2a", 0.25, 0.25, 0.5655], ["O", "2a", 0.25, 0.25, 0.8161], ["O", "4e", 0.25, 0.5571, 0.8571], ["O", "4e", 0.25, 0.5935, 0.3216], ["O", "4e", 0.25, 0.5954, 0.5933]]}}, "notes_on_the_results": {"notes": ["Through its 6 O, Nb1 shares edges with 4 Nb, and corners with 4 Nb (Nb–O–Nb 147 to 172°). Through its 6 O, Nb2 shares edges with 3 Nb, and corners with 3 Nb (Nb–O–Nb 143 to 172°). That count leaves out K.", "Another structure of this formula, a measured one (COD 1001208) in space group Cmcm, lies 1 meV per atom below the crystal, which counts as a tie, and its volume is about 3% smaller.", "The relaxed crystal is itself among the listed phases, one built by analogy with a form of NaNb₃O₈.", "No moments survive from a start with parallel spins.", "The band gap is indirect, from the zone-boundary point k = (0.5, 0.5, 0.5) to the zone-boundary point k = (0, 0, 0.5). The least direct gap lies at Γ. Here k is in the reciprocal axes of the conventional cell."]}, "run_times": {"relaxation_and_ground_state": ["The learned potential PET-MAD, first guess at the structure, which DFT may not use (24 atoms): 11 s on 4 vCPUs (AMD EPYC).", "r²SCAN single point (24 atoms, 36 k-points, spin-polarised): 33 s on 4 vCPUs (Intel Xeon).", "r²SCAN single point (24 atoms, 108 k-points): 11 s on 16 vCPUs (Intel Xeon).", "r²SCAN relaxation (24 atoms, 36 k-points, 6 steps): 13 s on 16 vCPUs (Intel Xeon).", "r²SCAN single point with band energies, 2 runs (24 atoms, 36 k-points): 9 s (bands at 29 k-points) and 17 s (bands at 68 k-points) on 16 vCPUs (Intel Xeon).", "Together these used 16 vCPU-minutes."]}}